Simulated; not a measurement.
{"formula": "HgAsP", "space_group": "R3m", "property": "Raman spectrum", "method": {"name": "harmonic modes at Γ, from force constants by displacements in r²SCAN+rVV10, and Born charges and Raman tensors by perturbation theory in r²SCAN, with Placzek's formula for a powder's areas at 532 nm and 300 K, off resonance", "program": "The DFT code, with our own scripts for the modes, their symmetries and their areas", "known_error": "In our tests on 40 insulators, half of 110 measured Raman lines were met within 1.4%, and nine in ten within 7%; the line of largest area was the one that is measured strongest in 8 of 10 crystals (whose spectra we took from memory), and no efficiency was set against a measured one."}, "notes": ["Strongest means of largest area. Widths aren't calculated, and a narrow line may stand taller.", "Only a few kinds of bond are examined in naming a mode's motion, so it may also stretch others.", "Polar modes are given at their transverse frequencies, with only the Raman area that is scattered within about 15 cm⁻¹ of those. Their longitudinal and oblique waves scatter at other frequencies, and are left out of the lines, the total and the shares.", "The values leave out spin–orbit coupling.", "The remaining notes are on the crystal's structure and ground state.", "Without spin–orbit coupling, a narrow gap in r²SCAN+rVV10 of a compound of Sb, Te, Hg or Tl can be too wide as well as too narrow."], "caution": "Some of these results are doubtful; see the notes after them.", "values": {"lines_allowed_by_symmetry": 4, "strongest_line_cm-1": 428, "strongest_line_percent_of_area": 46, "strongest_line_efficiency_1e-9_per_cm_per_sr": 11000, "total_efficiency_1e-9_per_cm_per_sr": 23000, "lines": [{"frequency_cm-1": 23, "symmetry": "E", "area_percent_of_strongest": null, "kinetic_energy_and_motion": "As 46%, Hg 35%, P 19%"}, {"frequency_cm-1": 54, "symmetry": "A1", "area_percent_of_strongest": 46, "kinetic_energy_and_motion": "As 47%, Hg 35%, P 19%"}, {"frequency_cm-1": 339, "symmetry": "E", "area_percent_of_strongest": 71, "kinetic_energy_and_motion": "P 71%, As 29%; stretches As–P"}, {"frequency_cm-1": 428, "symmetry": "A1", "area_percent_of_strongest": 100, "kinetic_energy_and_motion": "P 71%, As 29%; stretches As–P"}], "optical_modes_by_where_symmetry_allows_them": {"Raman and infrared": "2A1 + 2E"}, "mean_electronic_permittivity": 13.36}, "structure": {"cell": {"a": 3.414, "c": 22.035}, "sites": [["Hg", "3a", 0, 0, 0], ["As", "3a", 0, 0, 0.4755], ["P", "3a", 0, 0, 0.2016]], "relaxed_in": "r²SCAN+rVV10", "starting_structure": "a calculated one from the Alexandria database"}, "ground_state": {"method": "r²SCAN+rVV10", "program": "dft", "energy_above_hull_meV_per_atom": 62, "magnetic_order": "none"}, "notes_on_the_results": {"notes": ["Its lines under 50 cm⁻¹ aren't counted among the strongest, in the shares or in the efficiencies. They lie close to the laser's own line, and their areas go nearly as the inverse square of an unsure frequency. As calculated, and in percent of the strongest line above 50 cm⁻¹, the area is 10 at 23 cm⁻¹.", "The line at 339 cm⁻¹ is 71% as strong as the strongest, so the calculation's error could make them change places.", "In the vibration at 428 cm⁻¹, with the largest move of an atom taken as 0.1 Å, the first-order changes of length include +0.08 Å for As–P (2.37 Å long).", "With a least direct gap of only 1.35 eV in r²SCAN+rVV10, the Raman strengths are rough, and in our test a gap of 1.2 eV gave ZnO the wrong strongest line. They grow fast as a gap narrows, so any error in the gap shows in them, and a laser of 2.33 eV that is near the real gap, or above it, gives other strengths, by resonance.", "A separate calculation of its harmonic spectrum, by frozen waves, found no imaginary mode at its own wavevectors."]}, "run_times": {"this_property": ["r²SCAN+rVV10 finite-difference Γ-point phonons with their ground state (3 atoms, 432 k-points): 26 s on 16 vCPUs (Intel Xeon).", "r²SCAN DFPT permittivity and Born charges with their ground state (3 atoms, 432 k-points, 2,048-point k-mesh for the density and further k-points of its own for the field's response): 1.9 min on 4 vCPUs (AMD EPYC).", "r²SCAN DFPT Raman tensors and χ⁽²⁾ with their ground state (3 atoms, 121 k-points, 800-point k-mesh for the density and further k-points of its own for the field's response): 1.8 min on 16 vCPUs (AMD EPYC).", "Together these used 43 vCPU-minutes."]}}